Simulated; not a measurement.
{"formula": "NaTaS6", "space_group": "Cc", "property": "refractive index and optical absorption", "method": {"name": "r²SCAN by independent particles, moved to HSE06's gap, without excitons, local fields, phonons or spin–orbit coupling", "program": "dft", "known_error": "In our tests on 54 crystals with direct gaps over 1.2 eV, it missed the refractive index measured below the gap by 3% on average, while Abbe numbers were about a quarter too high, and absorption near the edge was often only half the measured."}, "notes": ["The onsets share the error of HSE06's gap. In our tests on 150 semiconductors to which it gave 1 to 4 eV, HSE06 missed the measured gap by 0.3 eV on average, and was up to about 1 eV too narrow in ionic ones.", "Coordinates of k are in the reciprocal axes of the conventional cell.", "The remaining notes are on the crystal's structure and ground state.", "The gap in r²SCAN is typically 20 to 30% too narrow, by our tests."], "values": {"refractive_index_at_long_wavelengths": 2.52, "electronic_permittivity": 6.34, "refractive_index_at_589_nm": 2.7, "refractive_index_at_589_nm_by_polarisation": {"at 18° from a": 2.62, "along b": 2.66, "at 26° from c": 2.8}, "birefringence_at_long_wavelengths": 0.167, "birefringence_at_589_nm": 0.173, "abbe_number": 9.6, "onset_of_direct_absorption_at_1_per_μm_eV": 2.86, "onset_above_band_gap_eV": 0.08, "onset_of_direct_absorption_at_10_per_μm_eV": 3.07, "direct_absorption_at_589_nm_per_μm": 0, "efficiency_of_an_ideal_solar_cell_0.5_μm_thick_by_direct_absorption_percent": 6.0}, "structure": {"cell": {"a": 7.593, "b": 12.772, "c": 7.19, "beta": 97.61}, "sites": [["Na", "4a", 0, 0.1679, 0], ["Ta", "4a", 0.0108, 0.4858, 0.2502], ["S", "4a", 0.1074, 0.3625, 0.5162], ["S", "4a", 0.1588, 0.39, 0.0064], ["S", "4a", 0.2612, 0.0253, 0.4677], ["S", "4a", 0.314, 0.14, 0.28], ["S", "4a", 0.3348, 0.4707, 0.1974], ["S", "4a", 0.404, 0.1945, 0.8235]], "relaxed_in": "r²SCAN", "starting_structure": "a guess, made by putting other elements into another crystal's structure, and relaxing or resizing it with learned potentials"}, "ground_state": {"method": "r²SCAN", "program": "dft", "energy_above_hull_meV_per_atom": 10, "magnetic_order": "none"}, "notes_on_the_results": {"notes": ["Every transition is moved up by 0.67 eV, which makes the least direct gap 2.86 eV, as in HSE06. The band gap in HSE06 is 2.79 eV, and without phonons nothing is absorbed between the two.", "The transition across r²SCAN's least direct gap, at a point near k = (0.49, 0.1, 0.1), is weak: its Kane energy 2|p|²/m is 0.05 eV, as a mean over polarisations. The first transition at that point whose mean Kane energy is 1 eV or more lies 1.59 eV higher.", "The polarisations' onsets lie close together: their spread, from where one reaches 1 per μm to where all do, is 0.02 eV.", "Up to 10 eV, the mean ε₂, smoothed by 0.1 eV, has a peak of 8.7 at 5.2 eV.", "Sunlight (AM1.5G) offers 3.2 mA/cm² above the band gap of 2.79 eV, of which a film 500 nm thick on a mirror, with no reflection at its front, absorbs 2.6 by direct transitions. With only the radiative loss of a perfect absorber with that gap, a film's efficiency would be 6.0%."]}, "run_times": {"this_property": ["HSE06 single point with band energies (16 atoms, 30 k-points, bands at 9 k-points): 55 s on 16 vCPUs (Intel Xeon).", "r²SCAN single point with independent-particle optics (16 atoms, 60 k-points, 30-point k-mesh for the optics, 134 bands, k·p interpolation between the k-points): 2.0 min on 4 vCPUs (Intel Xeon).", "r²SCAN single point with independent-particle optics (16 atoms, 60 k-points, 1 k-point for the optics, 37 empty bands): 58 s on 4 vCPUs (Intel Xeon).", "Together these used 26 vCPU-minutes."]}}